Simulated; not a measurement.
{"formula": "Sc3Pd12Zn", "space_group": "P4/mmm", "property": "Bader charges", "method": {"name": "r²SCAN, with Bader's analysis of the density", "program": "our DFT code", "known_error": "In our tests on over 100 crystals, our DFT code's and VASP's mean charges of an element differed by 0.01 e in the median, and by about 0.3 e at most, in perchlorates, where our DFT code's match a calculation with all the electrons."}, "notes": ["Sites are numbered by element in the order of the structure's list, and are given only where an element's atoms differ by 0.05 e or more.", "A Bader charge is not an oxidation state: in a salt it's usually smaller, and in an alloy it also counts how the atoms share the space.", "Our own script averages the atoms' charges, and gives any maximum of the density on a bond between two like atoms of a non-metal or metalloid to those atoms.", "Electrons between the atoms, as in an electride, count as an atom's unless the density has a maximum there."], "structure": {"cell": {"a": 3.957, "c": 15.745}, "sites": [["Sc", "1a", 0, 0, 0], ["Sc", "2g", 0, 0, 0.2548], ["Pd", "1c", 0.5, 0.5, 0], ["Pd", "1d", 0.5, 0.5, 0.5], ["Pd", "2h", 0.5, 0.5, 0.2525], ["Pd", "4i", 0, 0.5, 0.1265], ["Pd", "4i", 0, 0.5, 0.3796], ["Zn", "1b", 0, 0, 0.5]], "relaxed_in": "r²SCAN", "starting_structure": "a calculated one from the Alexandria database"}, "values": {"mean_charges_e": {"Sc": 1.66, "Pd": -0.46, "Zn": 0.55}, "charges_of_unlike_sites_e": {"Pd1": -0.55, "Pd2": -0.2, "Pd3": -0.54, "Pd4": -0.54, "Pd5": -0.39}, "mean_basin_volumes_Å3": {"Sc": 9.8, "Pd": 17.1, "Zn": 11.5}}, "ground_state": {"method": "r²SCAN", "program": "our DFT code", "energy_above_hull_meV_per_atom": 17, "magnetic_order": "none"}, "run_times": {"this_property": ["Our DFT code, r²SCAN single point with Bader charges (16 atoms, 864 k-points): 40 s on 16 vCPUs (Intel Xeon)."]}}